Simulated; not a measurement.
{"film": "amorphous In–Ga–Zn oxide (In:Ga:Zn = 4:2:3)", "defect": "one added H", "series": "Added H atoms in amorphous In–Ga–Zn oxide (In:Ga:Zn = 4:2:3), from site to site", "method": "Plane-wave PAW DFT in our DFT code, at the one k-point (¼, ¼, ¼) and at the film's own fixed lattice. r²SCAN found the structures, with the middle of a smooth cutoff at 330 eV in the searches and then at 540 eV. HSE06, DD-PBE0 and HISS are single points at those structures, at 510 eV. DD-PBE0 has 1/ε∞ = 0.267 of exact exchange, by the film's calculated ε∞, and HISS is a double range-separated hybrid. An even number of electrons was relaxed without spin, and then tested for a lower magnetic state in r²SCAN, but in the hybrids only at saddles with a narrow gap. \"HSE06, relaxed\" is no single point, but has each structure converged again in HSE06. At each charge DFT relaxed starting structures about the site, and for a full shell that stayed there a learned potential proposed more. The lowest form at the site was taken, which needn't be the lowest in the cell. Where hops were searched, it then settled, step by step, into any lower minimum that it reaches with its electrons kept, either over less than 0.2 eV or, if that minimum is no hop away, by a way no higher than its lowest hop. Values are for the settled form unless they say otherwise. H was searched throughout one sphere, of radius 3.5 Å about an O, so its forms lie at different places. At +1 it's a hydroxyl. At −1 it was searched as H⁻ on metal, and separately as a hydroxyl beside two electrons that metals trap within 4.2 Å of the H, and a level takes the lower of those in each method unless it says otherwise. That second search mostly began by drawing two metals together as the O between them made way. It had no learned potential, hops or settling, so how fast its form arises is unknown, and charge 0 wasn't started from it. A hop moves an O or H by over 1.5 Å to another site, or changes what an H is bonded to. It keeps any trapped electrons at every minimum and saddle on its way, and in r²SCAN has a barrier back of at least 0.15 eV. Its barrier is r²SCAN's highest saddle over the start, with no zero-point energy or correction for images. Where it has several, those within 0.1 eV of that one were tested too, and some lower ones, as where its prefactor is large. Its rate adds the waiting time over any of them that lengthens the wait by a quarter or more in some method. An untested one may still be the slowest. A rate is along that one way, and counts no time in any minimum but the start. A hop's end may fall further. A single hop may be undone, so these aren't the activation energies of diffusion. Climbing-image nudged elastic bands (NEBs) ran towards the likeliest neighbouring minima. A saddle was sought at each hump, and any that converged was relaxed down both sides, until saddles, or NEBs with no hump, joined the two ends, or a few rounds had run. The lowest hops found are given, with each sort of end in turn. Rates are from harmonic transition-state theory with quantum modes and no thermal expansion, times Skodje and Truhlar's tunnelling factor for a parabolic barrier. A prefactor is one saddle's rate divided by exp(−barrier/kT), so it includes the zero-point energy, which the barrier leaves out. Every method's rate has r²SCAN's prefactor, in which any other mode within 15 cm⁻¹ of zero counts as 15. The modes are the whole cell's, at the lower cutoff. Structures and charges are r²SCAN's. In, Ga and Zn count as bonded to O within 2.65, 2.35 and 2.5 Å, and to H within 2.45, 2.2 and 2.25. A bond to O is broken or made if it passes that by 0.15 Å on both sides. Coordinates are in Å from the O, the vacant site, the H or the middle of two H.", "film's_making": "The film is modelled by 6 cubic, periodic and stoichiometric cells of 168 atoms, with no surface and no hydrogen of their own. A learned potential cooled each from a melt, at 10 K/ps from 1,900 to 700 K, at no pressure. 2 more of this film's cells were dropped for beginning to crystallise. r²SCAN relaxed the cells to zero pressure, though a cube keeps a shear stress of about 1 GPa, and aged them: it put a vacancy (neutral, and +2) or a proton at each O, or a hydride beside each metal atom, relaxed, undid that and relaxed again, and kept any form that was over 0.04 eV lower with no O–O or metal–metal bond. A wider search can still find lower ones. A sputtered or ALD film isn't made so, and its structure may differ.", "known_errors": "At 34 sites r²SCAN's search was repeated with twice the effort and another seed. Of their 50 lowest barriers, 37 stayed within 0.05 eV. The rest moved by a median of 24%, and three several-fold, mostly as the defect began in another form. At the full cutoff and with opposite finite differences, 12 hops' r²SCAN prefactors moved by 0.08 of a decade (root mean square; 20%), but the harmonic approximation itself wasn't tested. Converged again in cells eight times as large, in r²SCAN at the lower cutoff, 61 barriers moved by 0.10 eV (root mean square; 12% of their mean), and most where the defect rearranges the film widely. Nine more had saddles whose filled level lay over r²SCAN's conduction edge or within 0.3 eV of it, and at least four of those ionised. Even with their electrons kept at the defect, the nine fell by 25% on average (17% in HSE06 at those structures), and two by over 75%. At the same structures, 31 r²SCAN barriers differed in VASP by 0.05 eV (root mean square; 6%). Against the RPA at the same structures, 36 barriers of defects with H were on average 12% lower in r²SCAN, and 7 to 8% in HSE06 and DD-PBE0, while HISS's scattered by 12%. For 24 of bare vacancies, the root mean square difference was 5% in HSE06 and DD-PBE0, 10% in r²SCAN and 14% in HISS. ", "lab_check": "We found no measurement of single hops in a film, or of H⁻'s, so only H⁺'s long-range diffusion was tested. For H⁺ in crystalline In₂O₃, HSE06's diffusivity at 450 °C was 6 times the measured one, within our bar of 30 times, but its activation energy was 44% (0.21 eV) too high, which misses our bar of 25%. In amorphous InGaZnO₄, HSE06's diffusivity (a geometric mean of eight cells) was off from four measured ones by a factor of 12 (from the logarithms' root mean square), within the bar of 30, being about 12 times too low at 100 °C and 19 times too high at 400. Its activation energy was 54% (0.44 eV) over the slope through those four, which misses the bar of 25%, and the other methods' were 46 to 68% over. The search was widened after the first comparison, in which HSE06 had a factor of 14 and 61%. The four are from one study, by way of a later paper's figure, of films rich in H whose ratio we took to be 1:1:1, and don't lie on one line: deuterium's slope up to 200 °C is 0.89 eV, and H's from 300 °C is 1.29. In crystalline ZnO, where we set no bar as measured slopes disagree, HSE06's diffusivity at 300 °C was about 85 times two measured ones, which traps may lower. Models of films' anneals and transistors' drift that were built on like calculations have missed their tests against measurements.", "cell": {"atoms": "In32 Ga16 Zn24 O96", "side_Å": 12.96, "film's_density_g/cm³": 6.04}, "site": "cell 4, site 127, an O that was chosen at random, apart from its cell's others", "charges": [{"charge": "+1", "start": {"hydrogen_is": "a hydroxyl", "hydrogen": [{"nearest_O_Å": 0.979, "next_O_Å": 2.06, "between_those_O_Å": 2.98, "nearest_O's_metals": "Zn at 2.03 Å (4 O), Zn at 2.05 Å (5 O), In at 2.26 Å (5 O)", "Bader_charge_e": 0.59}]}, "search": "17 relaxations at neighbouring places, 31 NEBs and 34 saddles, after pooling with another search in this cell", "hops": [{"hop": "the proton moves to another O", "saddles_on_the_way": 2, "at_the_highest": "H turns on its O", "H_moves_Å": [3.02], "film's_change": {"furthest_move": "Zn by 0.86 Å", "move_over_0.5_Å": "1 Zn and 1 O", "bonds_broken": "1 Zn–O", "bonds_made": "2 Zn–O"}, "saddle": {"its_unstable_mode_moves_most": "H", "hydrogen": [{"nearest_O_Å": 0.964, "next_O_Å": 2.4, "between_those_O_Å": 3.32, "nearest_O's_metals": "Ga at 1.90 Å (4 O), In at 2.20 Å (6 O)", "Bader_charge_e": 0.57}], "atoms_within_3.5_Å_of_the_moving_H_xyz": "H 0.00 0.00 0.00; O 0.02 -0.93 0.25; O -0.59 2.04 -1.11; Zn 1.34 1.88 -0.67; Ga -1.68 -1.78 0.25; In 0.75 -1.45 2.26; O 1.44 0.75 -2.31; In -2.49 1.47 -0.30; O -2.94 -0.48 0.27; O 1.59 2.21 1.26; O -0.57 -1.12 -2.85; In -0.68 0.92 -2.97; O -1.77 2.15 1.56; O 0.20 0.45 3.19; O -1.21 -2.67 1.83", "imaginary_wavenumber_cm⁻¹": 137}, "end": {"hydrogen_is": "a hydroxyl", "hydrogen": [{"nearest_O_Å": 0.967, "next_O_Å": 2.38, "between_those_O_Å": 3.03, "nearest_O's_metals": "Ga at 1.90 Å (4 O), In at 2.24 Å (6 O)", "Bader_charge_e": 0.59}]}, "end_over_the_start_eV": {"r²SCAN": 0.36, "HSE06": 0.39, "DD-PBE0": 0.39, "HISS": 0.39, "HSE06, relaxed": 0.39}, "barrier_eV": {"r²SCAN": 0.55, "HSE06": 0.57, "DD-PBE0": 0.57, "HISS": 0.56}, "barrier's_range_across_methods": {"eV": 0.02, "percent_of_their_mean": 4}, "zero-point_change_eV": -0.03, "other_saddles_that_slow_it": [{"over_r²SCAN's_highest_eV": {"r²SCAN": -0.04, "HSE06": -0.02, "DD-PBE0": -0.01, "HISS": 0.07}, "imaginary_wavenumber_cm⁻¹": 382, "zero-point_change_eV": -0.11, "prefactor_THz": {"100 °C": 170.0, "250 °C": 70.0, "400 °C": 43.0}}], "rates": {"100 °C": {"prefactor_THz": 12.0, "log10_of_the_rate_per_second": {"r²SCAN": 5.7, "HSE06": 5.4, "DD-PBE0": 5.4, "HISS": 5.3}, "range_in_decades": 0.4, "H's_rate_over_D's": 1.4}, "250 °C": {"prefactor_THz": 11.0, "log10_of_the_rate_per_second": {"r²SCAN": 7.8, "HSE06": 7.5, "DD-PBE0": 7.5, "HISS": 7.4}, "range_in_decades": 0.3, "H's_rate_over_D's": 1.3}, "400 °C": {"prefactor_THz": 11.0, "log10_of_the_rate_per_second": {"r²SCAN": 8.9, "HSE06": 8.7, "DD-PBE0": 8.7, "HISS": 8.6}, "range_in_decades": 0.3, "H's_rate_over_D's": 1.3}}, "notes": ["At the saddle, a run in relaxed HSE06 failed.", "Its rates, and H's over D's (in r²SCAN), count the other saddle given too, while the barrier and the prefactor beside them are those of r²SCAN's highest alone. A height over it is from single points at both saddles, as the search left them, with spin tested only at a narrow gap."]}, {"hop": "the proton moves to another O", "saddles_on_the_way": 3, "H_moves_Å": [3.02], "film's_change": {"furthest_move": "Zn by 0.91 Å", "move_over_0.5_Å": "1 Zn and 1 O", "bonds_broken": "1 Zn–O", "bonds_made": "1 Zn–O"}, "saddle": {"its_unstable_mode_moves_most": "H", "hydrogen": [{"nearest_O_Å": 1.231, "next_O_Å": 1.24, "between_those_O_Å": 2.46, "nearest_O's_metals": "Zn at 1.93 Å (4 O), In at 2.19 Å (5 O), Zn at 2.23 Å (5 O)", "Bader_charge_e": 0.6}], "atoms_within_3.5_Å_of_the_moving_H_xyz": "H 0.00 0.00 0.00; O -0.18 -1.13 0.45; O 0.29 1.06 -0.57; Zn 1.64 -0.99 1.09; Zn 0.61 0.24 -2.39; In -1.21 2.31 0.24; O -1.92 0.90 1.56; In -1.00 -2.11 -1.34; O 0.87 -1.64 -2.17; O 1.30 0.45 2.50; Zn -2.67 -0.92 1.05; Zn -0.70 0.49 3.06; O -2.81 -1.21 -0.92; Zn 1.80 2.45 -1.24; Zn -0.37 -2.42 2.25; O -1.14 0.69 -3.19", "imaginary_wavenumber_cm⁻¹": 959}, "end": {"hydrogen_is": "a hydroxyl", "hydrogen": [{"nearest_O_Å": 0.989, "next_O_Å": 1.84, "between_those_O_Å": 2.81, "nearest_O's_metals": "Zn at 2.09 Å (4 O), In at 2.15 Å (5 O), Zn at 2.24 Å (4 O)", "Bader_charge_e": 0.6}]}, "end_over_the_start_eV": {"r²SCAN": 0.47, "HSE06": 0.45, "DD-PBE0": 0.45, "HISS": 0.44, "HSE06, relaxed": 0.45}, "barrier_eV": {"r²SCAN": 0.69, "HSE06": 0.69, "DD-PBE0": 0.7, "HISS": 0.75, "HSE06, relaxed": 0.69}, "barrier's_range_across_methods": {"eV": 0.07, "percent_of_their_mean": 9}, "zero-point_change_eV": -0.14, "other_saddles_that_slow_it": [{"over_r²SCAN's_highest_eV": {"r²SCAN": -0.17, "HSE06": -0.17, "DD-PBE0": -0.17, "HISS": -0.19}, "imaginary_wavenumber_cm⁻¹": 262, "zero-point_change_eV": -0.05, "prefactor_THz": {"100 °C": 13.0, "250 °C": 11.0, "400 °C": 10.0}}], "rates": {"100 °C": {"prefactor_THz": 800.0, "log10_of_the_rate_per_second": {"r²SCAN": 5.5, "HSE06": 5.5, "DD-PBE0": 5.4, "HISS": 4.7, "HSE06, relaxed": 5.4}, "range_in_decades": 0.8, "H's_rate_over_D's": 3.9}, "250 °C": {"prefactor_THz": 220.0, "log10_of_the_rate_per_second": {"r²SCAN": 7.5, "HSE06": 7.5, "DD-PBE0": 7.5, "HISS": 7.0, "HSE06, relaxed": 7.5}, "range_in_decades": 0.6, "H's_rate_over_D's": 2.5}, "400 °C": {"prefactor_THz": 110.0, "log10_of_the_rate_per_second": {"r²SCAN": 8.7, "HSE06": 8.7, "DD-PBE0": 8.6, "HISS": 8.3, "HSE06, relaxed": 8.7}, "range_in_decades": 0.4, "H's_rate_over_D's": 2.0}}, "notes": ["Its rates, and H's over D's (in r²SCAN), count the other saddle given too, while the barrier and the prefactor beside them are those of r²SCAN's highest alone. A height over it is from single points at both saddles, as the search left them, with spin tested only at a narrow gap. Relaxed HSE06 takes HSE06's."]}, {"hop": "the proton moves to another O", "saddles_on_the_way": 3, "H_moves_Å": [2.55], "film's_change": {"furthest_move": "O by 0.57 Å", "move_over_0.5_Å": "1 O", "bonds_made": "1 Zn–O"}, "saddle": {"its_unstable_mode_moves_most": "H", "hydrogen": [{"nearest_O_Å": 1.173, "next_O_Å": 1.26, "between_those_O_Å": 2.43, "nearest_O's_metals": "Zn at 2.02 Å (4 O), Zn at 2.06 Å (5 O), In at 2.19 Å (5 O)", "Bader_charge_e": 0.59}], "atoms_within_3.5_Å_of_the_moving_H_xyz": "H 0.00 0.00 0.00; O 0.95 0.51 -0.46; O -1.04 -0.42 0.58; Zn 1.23 -0.19 1.46; Zn -1.60 1.37 -0.08; In 0.18 0.07 -2.46; O -0.27 -1.88 -1.91; O -1.58 1.05 -2.03; In -1.91 -2.07 -0.55; O 0.27 0.92 2.72; Zn 2.52 1.77 -0.46; O 0.73 -1.94 2.34; O -0.67 3.08 0.44; In -1.30 -1.50 2.56; O 2.98 -0.94 1.25; Zn 0.48 2.69 2.00", "imaginary_wavenumber_cm⁻¹": 767}, "end": {"hydrogen_is": "a hydroxyl", "hydrogen": [{"nearest_O_Å": 0.971, "next_O_Å": 2.02, "between_those_O_Å": 2.7, "nearest_O's_metals": "Zn at 2.05 Å (5 O), In at 2.24 Å (5 O), In at 2.24 Å (6 O)", "Bader_charge_e": 0.55}]}, "end_over_the_start_eV": {"r²SCAN": 0.48, "HSE06": 0.49, "DD-PBE0": 0.49, "HISS": 0.5, "HSE06, relaxed": 0.49}, "barrier_eV": {"r²SCAN": 0.85, "HSE06": 0.87, "DD-PBE0": 0.89, "HISS": 0.95, "HSE06, relaxed": 0.88}, "barrier's_range_across_methods": {"eV": 0.1, "percent_of_their_mean": 11}, "zero-point_change_eV": -0.15, "rates": {"100 °C": {"prefactor_THz": 1400.0, "log10_of_the_rate_per_second": {"r²SCAN": 3.7, "HSE06": 3.4, "DD-PBE0": 3.2, "HISS": 2.4, "HSE06, relaxed": 3.3}, "range_in_decades": 1.3, "H's_rate_over_D's": 4.6}, "250 °C": {"prefactor_THz": 380.0, "log10_of_the_rate_per_second": {"r²SCAN": 6.4, "HSE06": 6.2, "DD-PBE0": 6.0, "HISS": 5.5, "HSE06, relaxed": 6.1}, "range_in_decades": 1.0, "H's_rate_over_D's": 3.0}, "400 °C": {"prefactor_THz": 200.0, "log10_of_the_rate_per_second": {"r²SCAN": 8.0, "HSE06": 7.8, "DD-PBE0": 7.7, "HISS": 7.2, "HSE06, relaxed": 7.7}, "range_in_decades": 0.7, "H's_rate_over_D's": 2.4}}}, {"hop": "the proton moves to another O", "saddles_on_the_way": 1, "H_moves_Å": [2.05], "film's_change": {"furthest_move": "Zn by 1.16 Å", "move_over_0.5_Å": "1 Zn", "bonds_broken": "1 Zn–O"}, "saddle": {"its_unstable_mode_moves_most": "H", "hydrogen": [{"nearest_O_Å": 1.23, "next_O_Å": 1.28, "between_those_O_Å": 2.51, "nearest_O's_metals": "Zn at 1.96 Å (4 O), In at 2.17 Å (5 O), In at 2.32 Å (6 O)", "Bader_charge_e": 0.61}], "atoms_within_3.5_Å_of_the_moving_H_xyz": "H 0.00 0.00 0.00; O 1.21 -0.13 -0.20; O -1.27 0.11 0.11; Zn 0.68 -1.03 -1.86; Zn -1.25 1.95 0.49; O -0.04 -1.46 1.95; O -0.80 0.17 -2.63; Zn -1.94 -0.73 1.84; In 1.91 -0.72 1.93; O -0.17 -2.64 -1.13; In -2.57 -0.36 -1.67; In 3.18 0.69 -0.61; In 0.49 -3.25 0.83; O -0.63 2.47 2.26; O 1.86 1.15 2.68", "imaginary_wavenumber_cm⁻¹": 1178}, "end": {"hydrogen_is": "a hydroxyl", "hydrogen": [{"nearest_O_Å": 0.969, "next_O_Å": 2.46, "between_those_O_Å": 3.26, "nearest_O's_metals": "Zn at 1.99 Å (4 O), In at 2.18 Å (5 O), In at 2.40 Å (6 O)", "Bader_charge_e": 0.58}]}, "end_over_the_start_eV": {"r²SCAN": 0.57, "HSE06": 0.55, "DD-PBE0": 0.54, "HISS": 0.47, "HSE06, relaxed": 0.55}, "barrier_eV": {"r²SCAN": 0.91, "HSE06": 0.94, "DD-PBE0": 0.95, "HISS": 0.97, "HSE06, relaxed": 0.94}, "barrier's_range_across_methods": {"eV": 0.06, "percent_of_their_mean": 6}, "zero-point_change_eV": -0.12, "rates": {"100 °C": {"prefactor_THz": 720.0, "log10_of_the_rate_per_second": {"r²SCAN": 2.5, "HSE06": 2.1, "DD-PBE0": 2.0, "HISS": 1.7, "HSE06, relaxed": 2.1}, "range_in_decades": 0.8, "H's_rate_over_D's": 6.8}, "250 °C": {"prefactor_THz": 160.0, "log10_of_the_rate_per_second": {"r²SCAN": 5.4, "HSE06": 5.1, "DD-PBE0": 5.0, "HISS": 4.8, "HSE06, relaxed": 5.1}, "range_in_decades": 0.6, "H's_rate_over_D's": 3.6}, "400 °C": {"prefactor_THz": 76.0, "log10_of_the_rate_per_second": {"r²SCAN": 7.1, "HSE06": 6.8, "DD-PBE0": 6.7, "HISS": 6.6, "HSE06, relaxed": 6.8}, "range_in_decades": 0.4, "H's_rate_over_D's": 2.7}}}]}, {"charge": "−1", "start": {"hydrogen_is": "H on metal", "hydrogen": [{"nearest_O_Å": 2.51, "its_metals": "Zn at 1.57 Å (3 O), In at 2.14 Å (5 O)", "Bader_charge_e": -0.43}]}, "search": "22 relaxations at neighbouring places, 12 NEBs and 20 saddles", "ionising": "It can give electrons to the conduction band, as it becomes a hydroxyl. In r²SCAN the lowest such way found has its top 0.86 eV over the start. That is only an upper bound, and has no rate, since the band lies well over its true edge at this k-point. That way is lower than any hop that was found at this charge, so in r²SCAN it would probably ionise first.", "hops": [{"hop": "H moves among the metals", "saddles_on_the_way": 1, "H_moves_Å": [3.83], "film's_change": {"furthest_move": "O by 1.05 Å", "move_over_0.5_Å": "1 O", "bonds_broken": "1 In–O", "bonds_made": "1 In–O and 1 Zn–O"}, "saddle": {"its_unstable_mode_moves_most": "H", "hydrogen": [{"nearest_O_Å": 2.42, "its_metals": "Zn at 1.72 Å (4 O), In at 2.37 Å (5 O)", "Bader_charge_e": -0.45}], "atoms_within_3.5_Å_of_the_moving_H_xyz": "H 0.00 0.00 0.00; Zn 1.13 -1.23 0.44; In -0.06 -0.02 -2.37; O 1.73 -0.69 -1.55; Zn -0.82 2.26 0.24; O -2.01 0.89 1.03; O -0.04 -1.74 1.97; O -0.31 2.08 -1.70; In -1.03 0.02 2.73; O 2.92 -0.64 1.17; O -2.24 0.21 -2.56; In 3.29 0.60 -0.83; O 0.95 0.56 3.28; Zn 1.33 -2.64 -1.84", "imaginary_wavenumber_cm⁻¹": 298}, "end": {"hydrogen_is": "H on metal", "hydrogen": [{"nearest_O_Å": 2.566, "its_metals": "In at 1.82 Å (5 O)", "Bader_charge_e": -0.42}]}, "end_over_the_start_eV": {"r²SCAN": 0.62, "HSE06": 0.55, "DD-PBE0": 0.54, "HISS": 0.48, "HSE06, relaxed": 0.55}, "barrier_eV": {"r²SCAN": 0.91, "HSE06": 0.93, "DD-PBE0": 0.94, "HISS": 1.02, "HSE06, relaxed": 0.92}, "barrier's_range_across_methods": {"eV": 0.11, "percent_of_their_mean": 11}, "zero-point_change_eV": -0.07, "rates": {"100 °C": {"prefactor_THz": 57.0, "log10_of_the_rate_per_second": {"HSE06": 1.2, "DD-PBE0": 1.1, "HISS": 0.0, "HSE06, relaxed": 1.3}, "range_in_decades": 1.3, "H's_rate_over_D's": 1.8}, "250 °C": {"prefactor_THz": 40.0, "log10_of_the_rate_per_second": {"HSE06": 4.7, "DD-PBE0": 4.6, "HISS": 3.8, "HSE06, relaxed": 4.7}, "range_in_decades": 1.0, "H's_rate_over_D's": 1.6}, "400 °C": {"prefactor_THz": 33.0, "log10_of_the_rate_per_second": {"HSE06": 6.6, "DD-PBE0": 6.5, "HISS": 5.9, "HSE06, relaxed": 6.6}, "range_in_decades": 0.7, "H's_rate_over_D's": 1.5}}, "notes": ["At the saddle, in r²SCAN, the highest filled level lies over the conduction edge or within 0.3 eV of it, so in a larger cell the band may take its electrons."]}]}], "note_on_the_runs": "A run of rough relaxations has up to four, with the time of all and the steps of the longest.", "run_times": ["rough r²SCAN relaxations of a search, in our DFT code, 11 runs (169 atoms): 92 to 548 s each on 8 vCPUs (AMD EPYC).", "rough r²SCAN bands, with their saddles and descents, in our DFT code, 43 runs (169 atoms): 149 to 2,267 s each on 8 vCPUs (AMD EPYC, Intel Xeon).", "a rough r²SCAN saddle and its descents, in our DFT code (169 atoms): 502 s on 4 vCPUs (Intel Xeon).", "r²SCAN saddle search and single point, in our DFT code, 6 runs (169 atoms): 225 to 843 s each on 8 vCPUs (AMD EPYC, Intel Xeon).", "single points in HSE06, DD-PBE0, HISS, with the search for lower states, in our DFT code, 2 runs (169 atoms): 40 to 45 s each on one H100.", "r²SCAN relaxation and single point, in our DFT code, 5 runs (169 atoms): 204 to 518 s each on 8 vCPUs (AMD EPYC, Intel Xeon).", "HSE06 relaxation and single point, in our DFT code (169 atoms): 26 s on one H100.", "the whole cell's rough r²SCAN force constants, by finite differences, in our DFT code, 6 runs (169 atoms): 170 to 201 s each on one H200.", "the whole cell's rough r²SCAN force constants, by finite differences, in our DFT code, 3 runs (169 atoms): 177 to 211 s each on one H100.", "single points in HSE06, DD-PBE0, HISS, with the search for lower states, in our DFT code, 8 runs (169 atoms): 40 to 95 s each on one H200.", "HSE06 saddle search and single point, in our DFT code, 4 runs (169 atoms): 27 to 33 s each on one H200.", "HSE06 relaxation and single point, in our DFT code, 4 runs (169 atoms): 24 to 44 s each on one H200.", "single points in r²SCAN, HSE06, DD-PBE0, HISS, with the search for lower states, in our DFT code, 4 runs (169 atoms): 41 to 47 s each on one H100."]}